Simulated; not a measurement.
{"material": "amorphous Si₈₆Ge₁₄ oxide", "family": "silicate glasses and oxynitrides", "design": {"base": "Si", "second": "Ge", "second_percent": 14, "third": null, "third_percent": 0, "fourth": null, "fourth_percent": 0, "nitrogen": 0}, "nominal_atomic_percent": {"Ge": 4.67, "O": 66.67, "Si": 28.67}, "method": "One cell of this glass, which learned potentials quenched from the melt and DFT then relaxed. One cell's values scatter about the glass's. Springs kept the hot anions from pairing. So fast a quench leaves more disorder than a real glass has, and the composition may really crystallise or unmix. VASP then calculated the cells in r²SCAN+rVV10 at one k-point, without spin. A cell counts as relaxed if no force is over 0.15 eV/Å. A learned potential proposes how the ions follow a strain or a field, and directions in which it slides are pinned. That can leave one cell's modulus a fifth too high. The moduli are Voigt's averages, an upper bound. Neighbours are counted within 1.32 times the cation's usual distance to its three nearest anions, and their means are over the cations. The mean bond length averages each kind of bond's median. The formation energy is from the elements' crystals and molecules, whose runs had their own cutoff and k-meshes, with no correction. The electrons' responses are plain r²SCAN's. The spectrum is of independent electrons on a finer mesh, with the empty bands raised by HSE06's shift. Tauc's line is fitted where α is 30,000 to 100,000 per cm, and no gap is given where it ends well below the cells' lowest transitions. The index is at 633 nm, from ε∞ in a finite field, with that spectrum's dispersion.", "check_against_measurements": {"summary": "Against measurements on dense films and bulk glasses of oxides and oxynitrides, this method's mean error, and its root-mean-square error in a change, were: density 1% low and 5% (45 cases); Young's modulus 18% low and 21% (29 cases); index 1% high and 3% (34 cases); dielectric constant κ 3% low and 37% (76 cases); Tauc gap 13% low and 23% (31 cases, and 1 with no value). Over amorphous materials of all sorts, they were 1% high and 2% for 50 bond lengths, and 1% high and 13% for 53 coordination numbers. No formation energy or thermal conductivity was compared.", "properties": {"density": {"bar": "met", "least_change_taken_as_resolved": "12%"}, "Young's modulus": {"bar": "missed, with an error in a change of 21% (23% among films), against a bar of 11% and 64% for predicting no change", "least_change_taken_as_resolved": "26%"}, "refractive index": {"bar": "missed, with an error in a change of 4.1% among films, against a bar of 3.5% and 19% for predicting no change", "least_change_taken_as_resolved": "7%"}, "dielectric constant κ": {"bar": "missed, with an error in a change of 37% (45% among films), against a bar of 15% and 90% for predicting no change", "least_change_taken_as_resolved": "57%"}, "Tauc gap": {"bar": "missed, with an error in a change of 23%, against a bar of 9% and 39% for predicting no change", "least_change_taken_as_resolved": "26%"}, "mean bond length": {"bar": "missed, with an error in a change of 2.7% among films, against a bar of 2% and 22% for predicting no change", "least_change_taken_as_resolved": "4%"}, "mean coordination number": {"bar": "missed, with an error in a change of 13% (15% among films), against a bar of 10% and 69% for predicting no change", "least_change_taken_as_resolved": "17%"}}}, "atoms_in_the_cell": {"Ge": 4, "O": 66, "Si": 29}, "density_g_per_cm3": 2.571, "youngs_modulus_gpa": 73.07, "mean_coordination": 4.0, "mean_bond_length_angstrom": 1.637, "formation_energy_ev_per_atom": -2.822, "bulk_modulus_gpa": 44.454, "shear_modulus_gpa": 29.799, "failures": [], "structure_from_the_learned_potential": {"cubic_cell_side_angstrom": 11.202, "positions_angstrom": {"Ge": [[1.546, 11.192, 4.08], [6.753, 3.299, 8.968], [6.572, 0.347, 4.647], [7.433, 0.727, 10.338]], "O": [[9.519, 4.692, 2.919], [5.568, 10.38, 5.568], [7.436, 8.827, 3.658], [5.52, 4.442, 9.438], [8.088, 10.678, 7.622], [6.235, 10.963, 3.005], [3.026, 2.031, 9.341], [4.544, 1.088, 7.398], [5.212, 4.627, 4.39], [8.775, 7.102, 2.223], [6.223, 1.759, 9.637], [6.462, 2.623, 2.886], [1.623, 5.397, 1.314], [5.613, 6.104, 0.385], [4.639, 9.004, 3.6], [5.361, 6.512, 7.546], [4.45, 1.492, 1.525], [4.154, 10.656, 9.402], [2.467, 9.077, 10.682], [9.898, 5.053, 5.596], [8.353, 0.464, 4.667], [9.932, 6.152, 9.592], [2.806, 10.41, 5.049], [1.189, 7.589, 2.667], [7.354, 6.413, 9.438], [7.135, 1.108, 0.82], [9.121, 8.631, 9.03], [2.609, 4.204, 5.121], [5.732, 1.806, 5.188], [10.011, 2.624, 4.404], [4.336, 3.597, 6.846], [2.379, 1.354, 3.374], [4.025, 8.22, 5.944], [8.9, 1.166, 9.412], [3.603, 4.527, 11.17], [1.215, 10.219, 2.683], [7.738, 3.933, 4.734], [1.825, 3.709, 7.628], [8.312, 3.979, 9.368], [8.545, 5.253, 0.425], [9.232, 7.441, 4.877], [11.188, 0.367, 4.87], [6.716, 2.837, 7.301], [0.426, 8.178, 9.371], [4.929, 8.348, 10.449], [6.726, 8.539, 8.041], [10.413, 7.131, 7.219], [7.917, 6.377, 6.889], [2.972, 5.981, 7.007], [2.099, 0.043, 7.976], [3.162, 6.057, 3.422], [3.401, 8.218, 8.392], [3.5, 7.373, 1.267], [0.626, 10.762, 10.189], [5.985, 8.517, 1.522], [10.131, 9.071, 3.085], [2.03, 2.668, 1.071], [6.994, 5.199, 2.588], [5.953, 3.479, 0.569], [9.487, 1.559, 6.7], [10.643, 10.884, 7.934], [7.287, 10.211, 10.094], [0.089, 8.879, 0.703], [0.458, 1.871, 8.916], [3.627, 3.565, 2.768], [1.305, 3.992, 10.196]], "Si": [[2.938, 4.394, 6.694], [0.338, 8.921, 2.3], [6.544, 4.062, 3.658], [3.103, 2.159, 2.185], [3.644, 4.627, 3.957], [10.282, 7.523, 8.79], [5.976, 2.105, 1.428], [4.22, 9.559, 5.071], [5.306, 2.321, 6.67], [8.877, 8.121, 3.47], [6.845, 6.923, 7.98], [2.364, 6.614, 2.135], [6.075, 9.321, 2.912], [9.269, 0.548, 7.932], [9.326, 4.081, 4.424], [0.688, 0.277, 8.749], [9.769, 1.198, 5.129], [3.738, 9.105, 9.692], [9.368, 6.486, 6.158], [3.506, 0.673, 8.548], [4.988, 7.571, 0.655], [5.174, 4.66, 11.01], [8.465, 5.543, 2.003], [1.671, 2.93, 9.034], [3.95, 7.25, 7.225], [8.541, 5.457, 10.027], [2.104, 4.153, 0.389], [7.804, 9.505, 8.714], [0.875, 9.205, 10.543]]}}, "structure_relaxed_by_dft": {"cubic_cell_side_angstrom": 11.175, "positions_angstrom": {"Ge": [[1.55, 11.172, 4.08], [6.739, 3.277, 8.939], [6.557, 0.354, 4.634], [7.417, 0.711, 10.315]], "O": [[9.499, 4.693, 2.911], [5.564, 10.355, 5.562], [7.416, 8.822, 3.663], [5.506, 4.424, 9.406], [8.049, 10.658, 7.59], [6.211, 10.952, 2.989], [3.004, 2.036, 9.331], [4.518, 1.088, 7.372], [5.206, 4.612, 4.402], [8.752, 7.103, 2.209], [6.198, 1.735, 9.606], [6.46, 2.617, 2.885], [1.621, 5.389, 1.326], [5.603, 6.081, 0.388], [4.619, 8.992, 3.591], [5.341, 6.475, 7.521], [4.444, 1.481, 1.516], [4.164, 10.641, 9.387], [2.464, 9.085, 10.661], [9.904, 5.029, 5.589], [8.337, 0.46, 4.651], [9.917, 6.134, 9.561], [2.8, 10.389, 5.055], [1.188, 7.579, 2.683], [7.334, 6.393, 9.419], [7.138, 1.107, 0.821], [9.099, 8.608, 8.99], [2.6, 4.182, 5.102], [5.697, 1.81, 5.16], [10.007, 2.613, 4.374], [4.32, 3.598, 6.844], [2.391, 1.357, 3.379], [4.02, 8.197, 5.931], [8.882, 1.158, 9.39], [3.591, 4.506, 11.138], [1.225, 10.207, 2.675], [7.736, 3.922, 4.735], [1.801, 3.698, 7.606], [8.299, 3.959, 9.34], [8.526, 5.236, 0.423], [9.198, 7.409, 4.861], [11.167, 0.358, 4.873], [6.705, 2.817, 7.27], [0.436, 8.162, 9.35], [4.928, 8.328, 10.422], [6.7, 8.506, 8.001], [10.409, 7.122, 7.189], [7.914, 6.337, 6.882], [2.946, 5.969, 6.989], [2.092, 0.033, 7.972], [3.172, 6.051, 3.422], [3.395, 8.201, 8.378], [3.488, 7.361, 1.257], [0.584, 10.742, 10.169], [5.975, 8.492, 1.524], [10.109, 9.066, 3.094], [2.017, 2.66, 1.072], [6.974, 5.198, 2.593], [5.952, 3.465, 0.562], [9.457, 1.575, 6.678], [10.608, 10.854, 7.889], [7.262, 10.169, 10.066], [0.09, 8.853, 0.711], [0.437, 1.866, 8.889], [3.636, 3.564, 2.749], [1.28, 3.997, 10.175]], "Si": [[2.918, 4.383, 6.677], [0.34, 8.909, 2.307], [6.538, 4.054, 3.663], [3.1, 2.154, 2.177], [3.645, 4.615, 3.948], [10.267, 7.507, 8.761], [5.972, 2.094, 1.428], [4.212, 9.54, 5.069], [5.284, 2.32, 6.648], [8.853, 8.114, 3.465], [6.825, 6.888, 7.955], [2.362, 6.608, 2.143], [6.057, 9.308, 2.906], [9.234, 0.552, 7.9], [9.323, 4.069, 4.411], [0.669, 0.272, 8.722], [9.751, 1.197, 5.111], [3.738, 9.092, 9.674], [9.36, 6.459, 6.141], [3.497, 0.679, 8.539], [4.982, 7.55, 0.654], [5.162, 4.64, 10.979], [8.443, 5.542, 1.996], [1.644, 2.93, 9.016], [3.935, 7.229, 7.21], [8.526, 5.438, 9.999], [2.09, 4.147, 0.392], [7.774, 9.475, 8.678], [0.87, 9.191, 10.524]]}}, "run_times": ["melt and quench on the learned potential PET-MAD-S 1.6 (with VASP's single points, to correct its pressure), 6 runs (99 to 102 atoms): 6,043 to 8,438 s each on 4 vCPUs (AMD EPYC).", "r²SCAN+rVV10 relaxation in VASP, 6 runs (99 to 102 atoms): 420 to 2,054 s each on 16 vCPUs (AMD EPYC, Intel Xeon).", "r²SCAN response to a field in VASP, 4 runs (99 to 102 atoms): 1,317 to 1,893 s each on 16 vCPUs (AMD EPYC).", "r²SCAN+rVV10 force constants in VASP, 4 runs (99 to 102 atoms): 794 to 1,789 s each on 16 vCPUs (AMD EPYC, Intel Xeon).", "r²SCAN+rVV10 elastic constants in VASP, 6 runs (99 to 102 atoms): 1,362 to 2,485 s each on 16 vCPUs (AMD EPYC).", "HSE06 levels in VASP, 4 runs (99 to 102 atoms): 157 to 307 s each on 16 vCPUs (AMD EPYC).", "r²SCAN optical spectrum in VASP, 4 runs (99 to 102 atoms): 490 to 1,256 s each on 16 vCPUs (AMD EPYC).", "r²SCAN response to a field in VASP (again, by damped steps, as the Born charges had missed their sum rule) (99 atoms): 1,747 s on 16 vCPUs (AMD EPYC)."]}